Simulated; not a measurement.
{"formula": "HgInPSe", "space_group": "R3m", "property": "Raman spectrum", "method": {"name": "harmonic modes at Γ, from force constants by displacements in r²SCAN+rVV10, and Born charges and Raman tensors by perturbation theory in r²SCAN, with Placzek's formula for a powder's areas at 532 nm and 300 K, off resonance", "program": "The DFT code, with our own scripts for the modes, their symmetries and their areas", "known_error": "In our tests on 40 insulators, half of 110 measured Raman lines were met within 1.4%, and nine in ten within 7%."}, "notes": ["Strongest means of largest area. Widths aren't calculated, and a narrow line may stand taller.", "Only a few kinds of bond are examined in naming a mode's motion, so it may also stretch others.", "The values leave out spin–orbit coupling.", "The remaining notes are on the crystal's structure and ground state.", "The ground state's two gaps alone don't show whether spin–orbit coupling has inverted the bands."], "caution": "Some of these results are doubtful; see the notes after them.", "structure": {"cell": {"a": 4.213, "c": 21.064}, "sites": [["Hg", "3a", 0, 0, 0], ["In", "3a", 0, 0, 0.4868], ["P", "3a", 0, 0, 0.1171], ["Se", "3a", 0, 0, 0.6111]], "relaxed_in": "r²SCAN+rVV10", "starting_structure": "a calculated one, made by putting other elements into a structure from the Materials Project or the Crystallography Open Database and relaxing it with the learned potential PET-OMat"}, "values": {"lines_allowed_by_symmetry": 6, "strongest_line_cm-1": null, "strongest_line_percent_of_area": null, "strongest_line_efficiency_1e-9_per_cm_per_sr": null, "total_efficiency_1e-9_per_cm_per_sr": null, "lines": [{"frequency_cm-1": 27, "symmetry": "E", "area_percent_of_strongest": null, "kinetic_energy_and_motion": "In 51%, Hg 34%"}, {"frequency_cm-1": 122, "symmetry": "A1", "area_percent_of_strongest": null, "kinetic_energy_and_motion": "Hg 49%, In 33%, Se 18%"}, {"frequency_cm-1": 123, "symmetry": "E", "area_percent_of_strongest": null, "kinetic_energy_and_motion": "Se 79%, Hg 18%"}, {"frequency_cm-1": 196, "symmetry": "A1", "area_percent_of_strongest": null, "kinetic_energy_and_motion": "Se 60%, In 39%"}, {"frequency_cm-1": 307, "symmetry": "A1", "area_percent_of_strongest": null, "kinetic_energy_and_motion": "P 92%; stretches Hg–P"}, {"frequency_cm-1": 307, "symmetry": "E", "area_percent_of_strongest": null, "kinetic_energy_and_motion": "P 80%, In 20%; stretches In–P"}], "optical_modes_by_where_symmetry_allows_them": {"Raman and infrared": "3A1 + 3E"}, "mean_electronic_permittivity": null}, "ground_state": {"method": "r²SCAN+rVV10", "program": "dft", "energy_above_hull_meV_per_atom": 29, "magnetic_order": "none"}, "notes_on_the_results": {"notes": ["In r²SCAN+rVV10 the crystal has almost no gap, so any laser would be in resonance.", "In r²SCAN+rVV10 the least direct gap is only 0.24 eV, under our limit of 0.3 eV, below which the response to a field may not be converged.", "In r²SCAN+rVV10 the least direct gap is only 0.24 eV, under our limit of 0.7 eV, below which a response of third order depends strongly on the gap, and may not be converged. So the lines' areas, the permittivity and any longitudinal frequency are unsettled, and nothing that rests on them counts as a value.", "Its lines under 50 cm⁻¹ aren't counted among the strongest, in the shares or in the efficiencies. They lie close to the laser's own line, and their areas go nearly as the inverse square of an unsure frequency. As calculated, and in percent of the strongest line above 50 cm⁻¹, the area is 588 at 27 cm⁻¹.", "By the unsettled areas, the line of largest area above 50 cm⁻¹, at 122 cm⁻¹ and of symmetry A1, has an efficiency of 11155 × 10⁻⁹ per cm and steradian, and 43% of the area of all the transverse lines above 50 cm⁻¹. Together, they have 25671 × 10⁻⁹ per cm and steradian.", "The line at 123 cm⁻¹ is 66% as strong as the strongest, so the calculation's error could make them change places.", "A spectrum might not resolve the strongest and the line at 123.2 cm⁻¹. As one line, they would have an efficiency of 18493 × 10⁻⁹ per cm and steradian, but only vibrations that symmetry makes equal count as one line here.", "In the vibration at 122 cm⁻¹, with the largest move of an atom taken as 0.1 Å, the first-order changes of length include +0.09 Å for Hg–P (2.47 Å long), +0.03 Å for In–P (2.55 Å long) and −0.08 Å for Hg–Se (2.70 Å long).", "With a least direct gap of only 0.24 eV in r²SCAN+rVV10, the Raman strengths are rough, and in our test a gap of 1.2 eV gave ZnO the wrong strongest line. They grow fast as a gap narrows, so any error in the gap shows in them, and a laser of 2.33 eV that is near the real gap, or above it, gives other strengths, by resonance.", "Polar modes are given at their transverse frequencies, with only the Raman area that is scattered within about 15 cm⁻¹ of those. Their longitudinal and oblique waves scatter at other frequencies, up to 327 cm⁻¹, and are left out of the lines, the total and the shares.", "A separate calculation of its harmonic spectrum, by frozen waves, found no imaginary mode at its own wavevectors.", "The remaining notes are on the crystal's structure and ground state.", "In r²SCAN+rVV10, a gap as narrow as this crystal's is often half the real one, or less."]}, "run_times": {"this_property": ["r²SCAN+rVV10 finite-difference Γ-point phonons with their ground state, 2 runs (4 atoms): 57 s (392 k-points) and 76 s (1,372 k-points) on 16 vCPUs.", "r²SCAN DFPT permittivity and Born charges with their ground state (4 atoms, 392 k-points, 3,136-point k-mesh for the density and further k-points of its own for the field's response): 47 s on 16 vCPUs (AMD EPYC).", "r²SCAN DFPT Raman tensors and χ⁽²⁾ with their ground state (4 atoms, 6×6×6 k-mesh, 10×10×10 k-mesh for the density and further k-points of its own for the field's response): 4.2 min on 16 vCPUs (AMD EPYC).", "Together these used 1.9 vCPU-hours."]}}